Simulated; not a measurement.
{"material": "amorphous Zr₇₆Ta₂₄ oxide", "family": "optical oxide films and glasses", "design": {"base": "Zr", "second": "Ta", "second_percent": 24, "third": null, "third_percent": 0, "fourth": null, "fourth_percent": 0}, "nominal_atomic_percent": {"O": 67.95, "Ta": 7.69, "Zr": 24.36}, "method": "One cell of this glass, which learned potentials quenched from the melt and DFT then relaxed. One cell's values scatter about the glass's. Springs kept the hot anions from pairing. So fast a quench leaves more disorder than a real glass has, and the composition may really crystallise or unmix. VASP then calculated the cells in r²SCAN+rVV10 at one k-point, without spin. A cell counts as relaxed if no force is over 0.15 eV/Å. A learned potential proposes how the ions follow a strain or a field, and directions in which it slides are pinned. That can leave one cell's modulus a fifth too high. The moduli are Voigt's averages, an upper bound. Neighbours are counted within 1.32 times the cation's usual distance to its three nearest anions, and their means are over the cations. The mean bond length averages each kind of bond's median. The formation energy is from the elements' crystals and molecules, whose runs had their own cutoff and k-meshes, with no correction. The electrons' responses are plain r²SCAN's. The spectrum is of independent electrons on a finer mesh, with the empty bands raised by HSE06's shift. Tauc's line is fitted where α is 30,000 to 200,000 per cm, and no gap is given where it ends well below the cells' lowest transitions. The index is at 633 nm, from ε∞ in a finite field, with that spectrum's dispersion.", "check_against_measurements": {"summary": "Against measurements on dense films and bulk glasses of oxides and oxynitrides, this method's mean error, and its root-mean-square error in a change, were: density 1% low and 5% (45 cases); Young's modulus 18% low and 21% (29 cases); index 1% high and 3% (34 cases); dielectric constant κ 3% low and 37% (76 cases); Tauc gap 13% low and 23% (31 cases, and 1 with no value). Over amorphous materials of all sorts, they were 1% high and 2% for 50 bond lengths, and 1% high and 13% for 53 coordination numbers. No formation energy or thermal conductivity was compared.", "properties": {"density": {"bar": "met", "least_change_taken_as_resolved": "12%"}, "Young's modulus": {"bar": "missed, with an error in a change of 21% (23% among films), against a bar of 11% and 64% for predicting no change", "least_change_taken_as_resolved": "26%"}, "refractive index": {"bar": "missed, with an error in a change of 4.1% among films, against a bar of 3.5% and 19% for predicting no change", "least_change_taken_as_resolved": "7%"}, "dielectric constant κ": {"bar": "missed, with an error in a change of 37% (45% among films), against a bar of 15% and 90% for predicting no change", "least_change_taken_as_resolved": "57%"}, "Tauc gap": {"bar": "missed, with an error in a change of 23%, against a bar of 9% and 39% for predicting no change", "least_change_taken_as_resolved": "26%"}, "mean bond length": {"bar": "missed, with an error in a change of 2.7% among films, against a bar of 2% and 22% for predicting no change", "least_change_taken_as_resolved": "4%"}, "mean coordination number": {"bar": "missed, with an error in a change of 13% (15% among films), against a bar of 10% and 69% for predicting no change", "least_change_taken_as_resolved": "17%"}}}, "known_limit": "In the comparison with measurements, five of nine films with much La or Zr had a calculated κ of 1.6 to 1.8 times the measured one, though two of LaLuO₃ had a third too little. So a rise in κ that comes from adding either may not be real.", "atoms_in_the_cell": {"O": 68, "Ta": 8, "Zr": 24}, "density_g_per_cm3": 6.217, "youngs_modulus_gpa": 114.299, "mean_coordination": 6.375, "mean_bond_length_angstrom": 2.1, "formation_energy_ev_per_atom": -3.484, "static_dielectric_constant": 21.384, "refractive_index": 2.175, "tauc_gap_ev": 4.896, "bulk_modulus_gpa": 97.507, "shear_modulus_gpa": 43.805, "electronic_dielectric_constant": 4.558, "hse06_gap_between_levels_at_gamma_ev": 4.871, "failures": [], "structure_from_the_learned_potential": {"cubic_cell_side_angstrom": 10.872, "positions_angstrom": {"O": [[9.203, 4.845, 7.572], [3.076, 3.345, 2.554], [6.49, 4.394, 0.37], [6.633, 9.445, 9.86], [8.533, 9.539, 5.036], [0.465, 10.636, 1.643], [3.683, 8.684, 2.795], [0.154, 3.091, 6.77], [8.7, 7.039, 4.386], [7.56, 0.983, 4.181], [7.216, 4.325, 2.972], [3.815, 0.22, 5.194], [4.543, 2.871, 0.565], [4.562, 9.765, 7.839], [5.395, 2.653, 3.636], [3.131, 9.7, 0.465], [9.982, 2.218, 1.599], [3.8, 5.445, 1.278], [3.514, 0.658, 9.422], [4.344, 7.704, 9.478], [6.242, 6.857, 4.351], [10.138, 0.432, 5.669], [5.927, 7.134, 6.846], [1.234, 10.476, 9.248], [1.897, 8.056, 8.554], [10.359, 8.798, 7.266], [10.543, 8.801, 3.1], [6.738, 6.758, 9.233], [5.891, 9.436, 4.531], [6.087, 6.433, 1.744], [7.68, 8.708, 2.599], [1.77, 5.811, 10.313], [9.232, 3.17, 4.118], [1.697, 4.412, 4.861], [3.765, 5.313, 6.933], [2.076, 1.908, 0.249], [7.151, 9.369, 7.131], [10.673, 1.937, 9.292], [6.19, 1.203, 6.371], [1.276, 5.486, 7.533], [9.372, 9.843, 10.28], [2.221, 3.443, 9.014], [8.132, 0.013, 1.499], [2.196, 1.503, 7.328], [9.684, 4.433, 10.406], [6.382, 4.64, 5.907], [10.324, 6.919, 9.273], [5.473, 0.049, 2.114], [8.995, 7.344, 0.943], [7.954, 2.345, 10.437], [9.522, 5.282, 2.027], [7.169, 3.803, 8.67], [5.868, 1.002, 10.485], [4.287, 5.001, 9.688], [8.337, 0.832, 8.367], [0.472, 8.316, 0.426], [4.176, 5.26, 3.897], [3.773, 7.648, 5.498], [1.418, 6.894, 2.336], [3.778, 2.749, 5.908], [2.934, 0.705, 2.485], [8.388, 7.054, 6.825], [4.934, 2.588, 8.47], [1.819, 9.429, 4.384], [0.325, 7.179, 5.476], [8.542, 2.42, 6.378], [1.094, 4.379, 1.441], [1.075, 1.902, 4.076]], "Ta": [[7.421, 7.992, 5.412], [1.619, 1.559, 9.134], [5.962, 2.88, 9.985], [6.001, 8.539, 8.399], [10.417, 2.236, 5.232], [4.857, 5.999, 5.481], [6.928, 10.409, 3.084], [3.796, 9.246, 4.519]], "Zr": [[10.746, 9.016, 5.104], [8.008, 0.321, 6.386], [7.271, 5.506, 7.619], [7.811, 0.253, 10.272], [4.004, 0.686, 0.742], [10.749, 6.139, 0.447], [5.228, 4.259, 2.256], [1.68, 8.911, 2.151], [2.153, 3.751, 6.73], [2.694, 4.048, 0.148], [10.786, 8.885, 9.226], [9.497, 9.242, 1.435], [2.143, 5.187, 3.077], [9.129, 2.979, 8.507], [8.781, 3.653, 1.124], [0.931, 1.626, 1.975], [5.411, 6.276, 10.77], [4.384, 1.12, 7.194], [3.086, 9.49, 9.352], [3.48, 1.99, 4.055], [7.941, 6.534, 2.606], [2.797, 6.222, 8.66], [7.24, 3.021, 4.69], [10.43, 6.556, 7.214]]}}, "structure_relaxed_by_dft": {"cubic_cell_side_angstrom": 10.806, "positions_angstrom": {"O": [[9.166, 4.838, 7.445], [2.977, 3.37, 2.547], [6.453, 4.412, 0.367], [6.579, 9.424, 9.825], [8.519, 9.503, 4.972], [0.457, 10.51, 1.553], [3.739, 8.651, 2.757], [0.108, 2.961, 7.009], [8.664, 6.961, 4.388], [7.56, 1.012, 4.114], [7.181, 4.269, 2.906], [3.847, 0.231, 5.164], [4.522, 2.862, 0.605], [4.553, 9.718, 7.749], [5.325, 2.68, 3.634], [3.133, 9.615, 0.438], [9.861, 2.192, 1.659], [3.804, 5.439, 1.211], [3.506, 0.649, 9.369], [4.339, 7.661, 9.396], [6.182, 6.794, 4.317], [10.111, 0.553, 5.566], [5.885, 7.103, 6.796], [1.231, 10.392, 9.192], [1.889, 7.996, 8.459], [10.321, 8.791, 7.172], [10.508, 8.712, 3.066], [6.736, 6.75, 9.169], [5.895, 9.378, 4.518], [6.024, 6.401, 1.782], [7.661, 8.628, 2.597], [1.748, 5.764, 10.235], [9.211, 3.27, 4.118], [1.22, 4.086, 4.935], [3.716, 5.238, 6.889], [2.086, 1.886, 0.262], [7.143, 9.359, 7.074], [10.594, 1.886, 9.445], [6.207, 1.281, 6.285], [1.269, 5.447, 7.48], [9.308, 9.747, 10.185], [2.197, 3.424, 8.982], [8.115, 10.799, 1.479], [2.201, 1.468, 7.304], [9.574, 4.383, 10.312], [6.324, 4.616, 5.859], [10.239, 6.85, 9.15], [5.462, 0.091, 2.121], [8.883, 7.26, 0.874], [7.871, 2.35, 10.432], [9.489, 5.245, 2.011], [7.168, 3.784, 8.611], [5.833, 1.023, 10.395], [4.311, 4.95, 9.608], [8.344, 0.879, 8.309], [0.479, 8.178, 0.418], [3.941, 5.24, 3.928], [3.732, 7.614, 5.494], [1.554, 6.86, 2.498], [3.694, 2.75, 5.841], [2.917, 0.667, 2.446], [8.336, 7.073, 6.809], [4.897, 2.594, 8.393], [1.854, 9.424, 4.338], [0.4, 7.163, 5.381], [8.532, 2.466, 6.308], [1.03, 4.382, 1.429], [1.067, 1.767, 3.986]], "Ta": [[7.374, 7.968, 5.366], [1.588, 1.521, 9.124], [5.922, 2.916, 9.911], [6.011, 8.501, 8.34], [10.45, 2.417, 5.221], [4.79, 5.958, 5.448], [6.935, 10.358, 3.055], [3.806, 9.194, 4.486]], "Zr": [[10.725, 9.029, 5.046], [8.056, 0.372, 6.318], [7.246, 5.487, 7.566], [7.792, 0.28, 10.207], [4.011, 0.677, 0.711], [10.607, 6.034, 0.332], [5.14, 4.285, 2.27], [1.727, 8.833, 2.111], [2.119, 3.659, 6.81], [2.678, 4.036, 0.187], [10.723, 8.809, 9.137], [9.459, 9.132, 1.4], [1.873, 5.066, 3.189], [9.165, 2.978, 8.467], [8.655, 3.614, 1.187], [0.877, 1.552, 1.948], [5.399, 6.262, 10.727], [4.397, 1.116, 7.123], [3.09, 9.416, 9.259], [3.431, 1.939, 4.006], [7.896, 6.478, 2.609], [2.802, 6.171, 8.604], [7.192, 3.012, 4.692], [10.382, 6.518, 7.084]]}}, "run_times": ["melt and quench on the learned potential PET-MAD-S 1.6 (with VASP's single points, to correct its pressure), 6 runs (100 to 103 atoms): 6,383 to 8,504 s each on 4 vCPUs (AMD EPYC).", "r²SCAN+rVV10 relaxation in VASP, 6 runs (100 to 103 atoms): 340 to 821 s each on 16 vCPUs (AMD EPYC, Intel Xeon).", "r²SCAN response to a field in VASP, 4 runs (100 to 103 atoms): 1,228 to 2,630 s each on 16 vCPUs (AMD EPYC, Intel Xeon).", "r²SCAN+rVV10 force constants in VASP, 4 runs (100 to 103 atoms): 494 to 911 s each on 16 vCPUs (AMD EPYC).", "r²SCAN+rVV10 elastic constants in VASP, 6 runs (100 to 103 atoms): 821 to 1,701 s each on 16 vCPUs (AMD EPYC).", "HSE06 levels in VASP, 4 runs (100 to 103 atoms): 215 to 351 s each on 16 vCPUs (AMD EPYC, Intel Xeon).", "r²SCAN optical spectrum in VASP, 4 runs (100 to 103 atoms): 633 to 1,221 s each on 16 vCPUs (AMD EPYC, Intel Xeon)."]}